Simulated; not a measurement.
{"property": "core-level binding energies and their shifts (XPS)", "surface": "amorphous SiO₂ with 4.1 OH per nm²", "species": "The face's own top atoms, with nothing added.", "structure_from": "r²SCAN+rVV10 in our DFT code relaxed it.", "series": ["Core levels of hydroxylated amorphous oxides, changing the oxide", "Core levels of hydroxylated SiO₂, changing its form and face", "Core levels of the metals, nitrides and oxides that meet in selective deposition, changing the surface", "Core levels of amorphous SiO₂, changing how the surface is ended"], "slab": "The slab was cut from a glass that the learned potential PET-MAD-S 1.6 quenched from the melt, and that r²SCAN+rVV10 relaxed to zero stress. Its lower part is held, and the cut bonds there are capped with H or OH. That potential chose which silanols to condense, and annealed the top, and r²SCAN+rVV10 then chose among several forms. Here its cell has 60 O, 29 Si and 12 H in all, on 1.45 nm². This is one patch of 1.5 nm² of one glass, whose sites differ from each other and from other patches'. It has strained small rings, and hollows about 5 Å deep. The clean face is metastable, as a rearranged form of a slab of 101 atoms lies about 1.6 eV lower in r²SCAN+rVV10.", "definition": "A binding energy is the energy that takes one electron out of that atom's core shell, with the other electrons relaxed and the nuclei held, as in the main line of an X-ray photoelectron spectrum (XPS). It counts from the clean face's vacuum level, with the substrate's own lines held where they are on the clean face, as spectra are aligned in practice. A measured spectrum counts from the sample's Fermi level, and so lies several eV lower, so it's the distances between the lines here, the substrate's included, that compare with one. A shift is this line less the other, so that a positive one is a higher binding energy. Its initial-state part is the change in the depth of the shell's Kohn–Sham level without a hole, and its final-state part is the rest, which is negative where the hole is better screened. Satellites, multiplets and vibrations are left out.", "method": "Plane-wave PAW DFT in VASP 6.6.1, in r²SCAN, HSE06 and PBEsol, all on that one structure, with a cutoff of 450 eV, real-space projectors, Gaussian smearing of 0.05 eV, the Γ point, and the Coulomb kernel cut off across the vacuum. The PAW files are O, Si_GW and H. Each energy is the difference of two self-consistent total energies, with and without the hole (ΔSCF). The hole is spherical and has no spin, and the rest of the core is frozen. The runs have no spin. The electron leaves the slab. Our own classical correction turns the thin slab, with a hole in every cell, into a thick solid with one hole. It treats the hole as a charge in a layered dielectric (after Komsa and Pasquarello, Phys. Rev. Lett. 110, 095505, 2013), whose permittivity is the slab's own answer to a field in r²SCAN. With a hole the bands' fillings are held, with few or no empty bands, so VASP's warnings of too few bands and of their order are expected. The energy is minimised until a step gains under 3 meV, or for at most 16 steps (twice, if those still gain over 30), in PBEsol from the ground state's orbitals, and then in each other functional from the last one's. That aims at the state which grows out of the ground state, though where the hole pulls an empty level down, electrons can drift into it. Charges are Bader's, from critic2, and count the hole's own. They're only a rough guide to a shift, since a hole makes its atom's basin swell, and the border between two atoms of one element moves easily. A bond here is a distance within about 0.4 Å of the sum of two covalent radii.", "scale": "The calculation gives only differences, so each functional is made to match one measured line of each element, which no shift depends on: O 1s at 539.9 eV in H2O gas (as given by Ozaki et al., 2016); Si 2p3/2 at 107.1 eV in SiH4 gas (our estimate from the 107.3 eV that Ozaki et al., 2016 give for Si 2p, which we take for the doublet's centre).", "known_errors": "Our lab check was on OH, water and small molecules on oxides, half of them on TiO₂. r²SCAN missed 14 measured shifts between two lines of one element in one sample by 0.30 eV on average, or 11% of their mean size (HSE06 by 0.31 eV and PBEsol by 0.29 eV), and by 1.1 at most, and had the right sign in 14 of the 14 of 0.2 eV or more. It missed 4 distances between lines of unlike elements by 0.34 eV on average, or 0.16% (HSE06 by 0.26 eV and PBEsol by 0.53 eV), and by 0.5 at most. That met our own marks. It had no case like this one, with such a species on this sort of substrate, so these values' errors may be larger. On the molecules by which we chose the PAW files, r²SCAN's shifts differed on average from those of all-electron PySCF, whose whole core relaxes, by 0.03 eV for O (2%; 8 molecules; 0.05 eV in the final-state part alone) and 0.18 eV for Si (7%; 6 molecules; 0.11 eV in the final-state part alone). In tests on a few insulators and semiconductors, a line moved by 0.03 eV on average and 0.16 at most with the holes twice as far apart, at the same coverage (21 holes, in PBEsol); by 0.03 eV on average and 0.10 at most with a thicker slab (9 holes, in PBEsol); by 0.01 eV on average and 0.08 at most with a finer k-mesh (15 holes, in PBEsol); by 0.03 eV on average and 0.13 at most with a cutoff of 600 eV and exact projectors (9 holes, in r²SCAN). Between our thin slabs of one compound, the distance of the substrate's own lines from each other varies by up to about 0.4 eV (0.7 in SrTiO₃). A line also depends on its structure: bonds 0.02 Å shorter moved one molecule's Hf 4f by 0.22 eV.", "substrate": {"about": "Its own lines are of a hole on one atom near the clean slab's middle, which is only 5 Å under its outermost atoms, moved by their initial-state shifts to the mean of that element's atoms there.", "binding_energy_eV": {"Si 2p3/2": {"r²SCAN": 108.86, "HSE06": 108.91, "PBEsol": 108.59}, "O 1s": {"r²SCAN": 538.2, "HSE06": 538.17, "PBEsol": 538.16}}, "standard_deviation_of_those_atoms'_levels_in_r²SCAN_eV": {"Si": 0.18, "O": 0.16}, "electronic_permittivity_in_the_slab's_middle_in_r²SCAN": 2.3}, "lines": [{"line": "O 1s", "atom": "O1", "which_is": "O bonded to H and Si", "atoms_like_it_with_itself": 2, "bond_lengths_ang": {"H": [0.98], "Si": [1.59]}, "hydrogen_bonds": ["donated to O, 1.68 Å from the H"], "height_over_the_clean_face's_outermost_heavy_atom_ang": 0.0, "binding_energy_eV": {"r²SCAN": 537.8, "HSE06": 537.8, "PBEsol": 537.79}, "shifts": [{"from": "the substrate's own line", "eV": {"r²SCAN": -0.41, "HSE06": -0.37, "PBEsol": -0.37}, "initial-state_part_in_r²SCAN_eV": -1.01, "final-state_part_in_r²SCAN_eV": 0.6}], "in_r²SCAN": {"bader_charge_without_and_with_the_hole_e": [-1.52, -0.89], "range_of_the_like_atoms'_initial-state_shifts_from_this_one_eV": [0.0, 0.27], "correction_for_the_hole's_images_already_included_eV": 2.3}}, {"line": "O 1s", "atom": "O2", "which_is": "O bonded to H and Si", "atoms_like_it_with_itself": 4, "bond_lengths_ang": {"H": [0.96], "Si": [1.62]}, "height_over_the_clean_face's_outermost_heavy_atom_ang": -0.4, "binding_energy_eV": {"r²SCAN": 538.92, "HSE06": 538.91, "PBEsol": 538.88}, "shifts": [{"from": "the substrate's own line", "eV": {"r²SCAN": 0.72, "HSE06": 0.74, "PBEsol": 0.72}, "initial-state_part_in_r²SCAN_eV": -0.1, "final-state_part_in_r²SCAN_eV": 0.82}], "in_r²SCAN": {"bader_charge_without_and_with_the_hole_e": [-1.43, null], "range_of_the_like_atoms'_initial-state_shifts_from_this_one_eV": [-0.09, 0.53], "correction_for_the_hole's_images_already_included_eV": 2.27}}, {"line": "Si 2p3/2", "atom": "Si3", "which_is": "Si bonded to 4 O", "atoms_like_it_with_itself": 7, "bond_lengths_ang": {"O": [1.61, 1.61, 1.62, 1.65]}, "height_over_the_clean_face's_outermost_heavy_atom_ang": -1.7, "binding_energy_eV": {"r²SCAN": 108.88, "HSE06": 108.93, "PBEsol": 108.63}, "shifts": [{"from": "the substrate's own line", "eV": {"r²SCAN": 0.02, "HSE06": 0.02, "PBEsol": 0.04}, "initial-state_part_in_r²SCAN_eV": -0.22, "final-state_part_in_r²SCAN_eV": 0.24}], "in_r²SCAN": {"bader_charge_without_and_with_the_hole_e": [3.23, 3.49], "range_of_the_like_atoms'_initial-state_shifts_from_this_one_eV": [-0.41, 0.29], "correction_for_the_hole's_images_already_included_eV": 2.16}}, {"line": "O 1s", "atom": "O4", "which_is": "O bonded to 2 Si", "atoms_like_it_with_itself": 14, "bond_lengths_ang": {"Si": [1.61, 1.61]}, "height_over_the_clean_face's_outermost_heavy_atom_ang": -2.8, "binding_energy_eV": {"r²SCAN": 538.15, "HSE06": 538.13, "PBEsol": 538.12}, "shifts": [{"from": "the substrate's own line", "eV": {"r²SCAN": -0.05, "HSE06": -0.04, "PBEsol": -0.04}, "initial-state_part_in_r²SCAN_eV": -0.14, "final-state_part_in_r²SCAN_eV": 0.09}], "in_r²SCAN": {"bader_charge_without_and_with_the_hole_e": [-1.62, -0.9], "range_of_the_like_atoms'_initial-state_shifts_from_this_one_eV": [-0.34, 0.31], "correction_for_the_hole's_images_already_included_eV": 2.08}}], "agreement_of_the_functionals": {"shifts_whose_sign_they_agree_on": 2, "shifts_whose_sign_they_disagree_on": 0, "other_shifts_within_0.1_eV_of_zero_in_one_or_more": 2, "their_mean_span": "0.02 eV, or 8% of the shifts' mean size"}, "structure": {"about": "In Å, with z along the outward normal. The atoms with lines are numbered, and the slab's nearest atoms follow.", "cell_ang": [[12.048, 0.0, 0.0], [-0.184, 12.041, 0.0], [0.0, 0.0, 21.0]], "atoms": ["O1 0.00 0.00 0.00", "O2 3.94 -1.79 -0.43", "Si3 2.99 -2.05 -1.71", "O4 3.41 -0.92 -2.78", "H 3.84 -2.34 0.35", "H 0.22 0.95 -0.12", "Si 0.07 -0.90 -1.31", "Si 3.13 -0.39 -4.27", "O 1.43 -1.82 -1.38", "O 3.24 -3.57 -2.30", "O 4.41 0.52 -4.64", "O -1.09 -2.02 -1.24", "O 3.03 -1.66 -5.28", "O 1.02 2.36 -0.55", "O -0.19 0.01 -2.66", "O 1.72 0.43 -4.41", "H 1.93 2.17 -0.26", "O 5.25 -3.01 -3.81", "Si 4.29 -4.22 -3.37", "H 0.88 -4.38 -1.70", "O 0.65 -1.89 -4.15", "Si 6.03 0.56 -4.52", "Si 0.29 -0.32 -4.18", "O 6.68 -0.84 -3.97"]}, "run_times": ["the ground state of a slab in VASP, in PBEsol and then r²SCAN and then HSE06, with its answer to a field (101 atoms): 1,275 s on 16 vCPUs (AMD EPYC).", "a core hole of a slab in VASP, in PBEsol and then r²SCAN and then HSE06, 6 runs (101 atoms): 505 to 1,163 s each on 16 vCPUs (AMD EPYC, Intel Xeon)."]}